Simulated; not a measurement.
{"formula": "BaCaMgSbP", "space_group": "Cmc2_1", "property": "point defect", "of": {"defect": "C on Sb's site"}, "method": {"name": "r²SCAN+rVV10 supercell at one k-point, searched from several starting structures in PBEsol, corrected for its size, and set against HSE06's band edges", "program": "VASP 6.6.1, with our DFT code for the band edges and the permittivity, and pydefect 0.10.1 for the correction", "known_error": "Twenty-four acceptors' levels were 0.26 eV from measured ones on average, and mostly too deep; formation energies were 0.5 eV off for Schottky and Frenkel pairs, nearly all in halides, and a like calculation of neutral oxygen vacancies was 0.8 eV off."}, "notes": ["Charges from +3 to −1 were calculated, in a supercell of 50 atoms whose images lie 11.8 Å apart. There, at one mean-value k-point, away from Γ, VASP relaxed 17 defect structures with PBEsol, and then, with r²SCAN+rVV10, the best at each charge that the defect held. A relaxation stops, often at its first step in the second functional, once it is predicted to gain under 4 meV more in the first or 8 meV in the second, and that gain is counted. One that runs out of steps may have up to 50 meV left. The size correction (after Kumagai and Oba) uses a static permittivity of 13.8 to 16.6 by axis.", "The remaining notes are on the crystal's structure and ground state.", "Without spin–orbit coupling, a narrow gap in r²SCAN+rVV10 of a compound of Sb, Te, Hg or Tl can be too wide as well as too narrow."], "caution": "Some of these results are doubtful; see the notes after them.", "structure": {"cell": {"a": 4.514, "b": 17.364, "c": 7.668}, "sites": [["Ba", "4a", 0, 0.2166, 0], ["Ca", "4a", 0, 0.0333, 0.3654], ["Mg", "4a", 0, 0.4073, 0.1951], ["Sb", "4a", 0, 0.4344, 0.5741], ["P", "4a", 0, 0.1574, 0.6087]], "relaxed_in": "r²SCAN+rVV10", "starting_structure": "a calculated one from the Open Quantum Materials Database"}, "values": {"host_band_gap_eV": 1.3, "stable_charges": [2, 0, -1], "further_charges_may_be_stable": true, "transition_levels": [{"charges": "+2/0", "above_valence_band_eV": 0.12, "below_conduction_band_eV": 1.18}, {"charges": "0/-1", "above_valence_band_eV": 0.78, "below_conduction_band_eV": 0.52}], "formation_energy_with_fermi_level_at_valence_band_top_eV": {"+3": 2.99, "+2": 2.67, "+1": 2.86, "0": 2.9, "-1": 3.68}, "formation_energy_with_fermi_level_in_mid_gap_eV": 2.9, "growth_for_these_energies": {"favours_the_defect": "most", "chemical_potentials_from_elements_at_0_K_eV": {"C": -0.1, "Sb": -2.3}, "in_equilibrium_with": ["the phases into which the crystal would decompose, in its place", "solid BaCaMgSb₂ (structure by analogy)", "solid Ba₂Mg₁₇ from the Materials Project", "solid Ba₅Sb₃ from the Materials Project", "solid Ca₂C₃ from our own calculations", "solid BaCa₂Sb₂ (structure by analogy)"]}, "unpaired_electrons": {"+2": 1, "0": 1, "-1": 0}, "capture_of_a_carrier": {"charge_before": -1, "captures": "hole", "zero_phonon_line_eV": 0.78, "relaxation_energy_eV": 0.33, "mean_phonon_energy_meV": 26, "huang_rhys_factor": 12.6, "classical_barrier_to_nonradiative_capture_eV": 0.15, "emission_peak_if_radiative_eV": 0.45, "emission_width_at_300_K_eV": 0.32}}, "ground_state": {"method": "r²SCAN+rVV10", "program": "our DFT code", "energy_above_hull_meV_per_atom": 21, "magnetic_order": "none"}, "notes_on_the_results": {"notes": ["Aligned by the mean electrostatic potential, HSE06's valence-band top lies 0.21 eV below r²SCAN+rVV10's, and its conduction-band bottom 0.09 eV above r²SCAN+rVV10's, whose gap is 1.00 eV with the supercell's settings. These values leave out spin–orbit coupling, which narrows the ground state's gap by 0.08 eV. Unless it is said below, a deep level stays put while those edges move, so its depth changes by that edge's shift.", "The level (+2/0) takes more than one electron at once, but there the charge +1 lies 0.08 eV higher, so near that a negative U isn't shown.", "At a charge of −1, it has 2 Mg at 2.23 to 2.30 Å, 4 Ca at 2.65 to 3.16 Å and 1 Ba at 3.70 Å, where Sb had 2 Mg at 2.90 to 2.94 Å, 4 Ca at 3.22 to 3.26 Å and 2 Ba at 3.51 Å (of which 1 Ba is now 3.78 Å away), and lies 0.6 Å off the site. At a charge of 0, with one unpaired electron and 73% of the atoms' spin on one C, it has 2 Mg at 2.27 Å and 2 Ca at 2.61 to 2.64 Å, where Sb had 2 Mg at 2.90 to 2.94 Å, 4 Ca at 3.22 to 3.26 Å and 2 Ba at 3.51 Å (of which 2 Ba are now 3.80 Å away and 2 Ca are now 3.50 Å away), and lies 0.8 Å off the site. At a charge of +2, with one unpaired electron and 65% of the atoms' spin on one C, it has 2 Mg at 2.18 to 2.29 Å, 1 Sb at 2.27 Å and 2 Ca at 2.48 Å, where Sb had 2 Mg at 2.90 to 2.94 Å, 4 Ca at 3.22 to 3.26 Å and 2 Ba at 3.51 Å (of which 2 Ba are now 4.68 to 4.71 Å away and 2 Ca are now 4.54 Å away), and lies 2.0 Å off the site.", "These energies put the crystal 21 meV per atom above its competing phases of other formulas, which is within the functional's error, so it is taken as level with them, which narrows the chemical potentials' range or fixes them.", "At a charge of −1 the defect can capture a hole from the valence-band top, which frees 0.78 eV. The atoms then move, by 3.1 amu^½ Å in mass-weighted distance, and give 0.33 eV to phonons, so the emission peaks at 0.45 eV. Of that relaxation, 0.09 eV is the correction for the cell's size, mostly for the ions' polarisation beyond it. The motion and its forces are only those within the cell. By the forces that set off that motion, the phonons' mean energy is 26 meV, and so the Huang–Rhys factor is 13. That makes the band 0.22 eV wide at half its height in the cold, and 0.32 eV at 300 K. The two states' parabolas cross 0.15 eV up, which is the classical barrier to capture without light. Any error in HSE06's gap passes into these energies. Stiff modes rule the phonons' mean energy, so the Huang–Rhys factor is a lower bound. In our tests in GaN, this method's emission peaks were 0.15 to 0.9 eV too low.", "That near the valence-band top, and at so high a charge, (+2/0) may not lie in the gap at all, given the error of the correction for the cell's size.", "At a charge of +3, where it isn't stable, the last carriers may be the band's own, which only so small a cell holds near the defect. The level (+2/0) lies inside r²SCAN's own valence band, and would leave the gap if it moved with that edge to HSE06's. At a charge of +2 it has moved so far that it is really an interstitial beside a vacancy. Only the nearest neighbours are listed, so longer bonds may be left out."]}, "run_times": {"this_property": ["Our DFT code, r²SCAN single point, 2 runs (10 atoms): 9 s (36 k-points) and 18 s (160 k-points) on 4 vCPUs (AMD EPYC).", "Our DFT code, r²SCAN single point with band energies, 2 runs (10 atoms, 36 k-points): 15 s (bands at 17 k-points) and 26 s (bands at 62 k-points) on 4 vCPUs (AMD EPYC).", "Our DFT code, HSE06 single point with band energies (10 atoms, 48 k-points, bands at 1 k-point): 1.9 min on 16 vCPUs (Intel Xeon).", "Our DFT code, r²SCAN single point with band energies (10 atoms, 80 k-points, bands at 4 k-points): 23 s on 4 vCPUs (Intel Xeon).", "Our DFT code, r²SCAN DFPT Γ-point phonons, permittivity and Born charges with their ground state (10 atoms, 80 k-points, 270-point k-mesh for the density and further k-points of its own for the field's response): 2.5 min on 16 vCPUs (Intel Xeon).", "pydefect, finite-size charge corrections, 25 runs: 1 to 3 s each on 4 vCPUs, summing to 61 s.", "Its runs, timed or not, include those on the perfect crystal, and any on an element, but not those behind its hull of competing phases."]}}